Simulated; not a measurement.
{"formula": "BaCu2Zn2As3", "space_group": "Cmcm", "property": "Bader charges", "method": {"name": "r²SCAN, with Bader's analysis of the density", "program": "our DFT code", "known_error": "In our tests on over 100 crystals, our DFT code's and VASP's mean charges of an element differed by 0.01 e in the median, and by about 0.3 e at most, in perchlorates, where our DFT code's match a calculation with all the electrons."}, "notes": ["A Bader charge is not an oxidation state: in a salt it's usually smaller, and in an alloy it also counts how the atoms share the space.", "Our own script averages the atoms' charges, and gives any maximum of the density on a bond between two like atoms of a non-metal or metalloid to those atoms.", "Electrons between the atoms, as in an electride, count as an atom's unless the density has a maximum there."], "values": {"mean_charges_e": {"Ba": 1.34, "Cu": 0.18, "Zn": 0.49, "As": -0.89}, "mean_basin_volumes_Å3": {"Ba": 25.9, "Cu": 14.5, "Zn": 14.6, "As": 24.9}}, "structure": {"cell": {"a": 4.173, "b": 12.588, "c": 12.083}, "sites": [["Ba", "4c", 0, 0.1787, 0.25], ["Cu", "8f", 0, 0.4546, 0.1447], ["Zn", "8f", 0, 0.1681, 0.5574], ["As", "4c", 0, 0.9058, 0.25], ["As", "8f", 0, 0.376, 0.5454]], "relaxed_in": "r²SCAN", "starting_structure": "a calculated one from the Materials Project"}, "ground_state": {"method": "r²SCAN", "program": "our DFT code", "energy_above_hull_meV_per_atom": 34, "magnetic_order": "none"}, "run_times": {"this_property": ["Our DFT code, r²SCAN single point with Bader charges (16 atoms, 288 k-points): 32 s on 16 vCPUs (Intel Xeon)."]}}